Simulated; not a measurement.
{"formula": "Tl", "space_group": "Fm-3m", "property": "orbital make-up of the electronic states", "method": {"name": "r²SCAN, with Löwdin's projections of the states", "program": "our DFT code", "known_error": "In our tests on 61 crystals, our DFT code and VASP agreed within 0.05 eV on a centre and 1 point on a share nine times in ten, but another choice of orbitals often changes a share by 10 to 60% of itself, and typically moves a centre by 0.1 eV, or by 0.3 for an early metal's d and 0.7 for a metal's p."}, "notes": ["Our DFT code projects the states on free atoms' orbitals, made orthogonal by Löwdin's method, and our own script averages over energy, so counts and shares are approximate.", "A shell's centre is the mean energy of the middle 80% of its filled states, over all its element's atoms, and its marks are the means around their 10% and 90% points. Its count includes its share of the bonds, so a formally empty shell has one too.", "Energies are from the Fermi level, and states are counted down to −17 eV. A shell may have gaps between its marks, so its centre is a mean and needn't be a level. Weight in a distant band can pull a mark far out, and the centre too.", "Densities of states are of both spins, and are converged to about 5%, except beside narrow peaks and in dips. Those at the Fermi level are averaged over about 0.1 eV, so beside a steep edge they take in its tail.", "The rest of the states lies in shells that aren't named, such as most elements' outer s, or in no orbital, as between the atoms.", "These states are calculated without spin–orbit coupling, which would split Tl 6p.", "The remaining notes are on the crystal's structure and ground state.", "A real form can lie above another if it is made at high pressure or temperature. DFT can also misrank two forms, as r²SCAN puts rutile above anatase, and hcp Co above bcc."], "structure": {"cell": {"a": 4.921}, "sites": [["Tl", "4a", 0, 0, 0]], "relaxed_in": "r²SCAN", "starting_structure": "a calculated one from the Materials Project"}, "values": {"filled_shells": {"Tl 6s": {"electrons_per_atom": 1.5, "centre_eV": -5.64, "lower_mark_eV": -8.6, "upper_mark_eV": -2.9}, "Tl 6p": {"electrons_per_atom": 1.5, "centre_eV": -3.12, "lower_mark_eV": -8.5, "upper_mark_eV": -0.3}}, "states_at_the_fermi_level_per_eV_per_atom": 0.59, "mean_states_per_eV_per_atom_in_ranges_from_the_fermi_level": {"−1.5 to 0 eV": 0.55, "−0.3 to 0 eV": 0.65, "0 to 0.3 eV": 0.51, "0 to 1.5 eV": 0.44}, "shares_at_the_fermi_level_percent": {"Tl 6p": 79, "Tl 6s": 19, "the rest": 2}, "states_at_the_fermi_level_per_eV_per_atom_of_its_element": {"Tl 6s": 0.11, "Tl 6p": 0.47}}, "ground_state": {"method": "r²SCAN", "program": "our DFT code", "energy_above_hull_meV_per_atom": 18, "magnetic_order": "none"}, "notes_on_the_results": {"notes": ["Within 1.5 eV of the Fermi level the density of states, per eV and atom and averaged over about 0.1 eV, is highest (0.71) at −0.55 eV. It stays above half of that from −1.28 to +0.38 eV. Within 1.5 eV of the Fermi level it is lowest (0.29) at the lower end of that range.", "The remaining notes are on the crystal's structure and ground state.", "Another structure of this formula, a measured one (COD 9008519) in space group P6_3/mmc, lies 18 meV per atom below the crystal."]}, "run_times": {"this_property": ["Our DFT code, r²SCAN single point with density of states (1 atom, 12×12×12 k-mesh, 23×23×23 k-mesh for the density of states): 4 s on 4 vCPUs (AMD EPYC)."]}}